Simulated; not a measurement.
{"formula": "Ti2Rh2Au", "space_group": "P4/mbm", "property": "relaxed structure and formation energy", "method": {"name": "r²SCAN", "program": "dft", "known_error": "On alloys and other crystals with few anions or none in our tests, it missed measured formation enthalpies by 0.05 eV per atom and volumes by 1.5% on average. Its competing phases and elements may have used any of our builds. Put on one zero, their energies agreed within 0.13 meV per atom in nine of ten, but about one magnetic run in fifty ended in another state."}, "notes": ["A learned potential took the relaxation's first steps, and DFT finished it. No distortion of lower symmetry was looked for, except any that an order of spins or orbitals brings, so the crystal may be unstable against one.", "The values with spin–orbit coupling rest on a further run, with no atom moved. All the others leave it out.", "The hull is built from a list of measured and predicted phases of these elements, in the same method. Most of those were relaxed by a learned potential and then loosely by DFT, which in a few left the potential's cell as it was.", "In our tests the cohesive energies of 22 transition metals missed by 0.4 eV per atom on average, and a compound carries its elements' errors in proportion.", "The states at the Fermi level are averaged over about 0.1 eV.", "The formation energy is relative to ω-Ti (lower in r²SCAN than its usual form), fcc Rh and fcc Au.", "Our list of phases has no other structure of this formula, so none was compared."], "values": {"formation_energy_eV_per_atom": -0.679, "energy_above_hull_meV_per_atom": 57, "cohesive_energy_eV_per_atom": 5.41, "band_gap_eV": 0.0, "states_at_fermi_level_per_eV_per_atom": 0.66, "unenhanced_sommerfeld_coefficient_mJ_per_K2_per_mol_of_atoms": 1.55, "density_g_per_cm3": 10.64, "volume_Å3_per_atom": 15.55, "magnetic_order": "none", "formation_energy_with_spin_orbit_eV_per_atom": -0.686, "band_gap_with_spin_orbit_eV": 0.0, "states_at_fermi_level_with_spin_orbit_per_eV_per_atom": 0.65, "dimensions_of_bonding": 3, "is_polar": false, "nearest_neighbours_Å": {"Ti–Rh": 2.54, "Rh–Au": 2.82}, "neighbours": {"Ti": "6 Rh (2 at 2.54 and 4 at 2.63 Å), 3 Ti (2 at 2.95 and 1 at 3.34 Å) and 4 Au at 3.09 Å", "Rh": "6 Ti (2 at 2.54 and 4 at 2.63 Å), 3 Rh (1 at 2.80 and 2 at 2.95 Å) and 2 Au at 2.82 Å", "Au": "4 Rh at 2.82 Å, 2 Au at 2.95 Å and 8 Ti at 3.09 Å"}, "lowest_mixture_of_other_formulas": [{"formula": "Ti3Rh4", "space_group": "P-1", "share_of_atoms": 0.7, "formation_energy_eV_per_atom": -0.841, "structure_is_from": "our own calculations"}, {"formula": "TiAu2", "space_group": "Cmcm", "share_of_atoms": 0.3, "formation_energy_eV_per_atom": -0.489, "structure_is_from": "our own calculations"}], "energy_above_that_mixture_meV_per_atom": 57}, "structure": {"cell": {"a": 7.261, "c": 2.95}, "sites": [["Ti", "4g", 0.1627, 0.6627, 0], ["Rh", "4h", 0.3639, 0.8639, 0.5], ["Au", "2b", 0, 0, 0.5]], "relaxed_in": "r²SCAN", "before_relaxation": {"source": "a calculated one from the Alexandria database", "space_group": "P4/mbm", "cell": {"a": 7.316, "c": 2.97}, "sites": [["Ti", "4g", 0.1625, 0.6625, 0], ["Rh", "4h", 0.3639, 0.8639, 0.5], ["Au", "2b", 0, 0, 0.5]]}}, "notes_on_the_results": {"notes": ["No lower state came from starting with parallel or opposed spins."]}, "run_times": {"relaxation_and_ground_state": ["The learned potential PET-MAD, first guess at the structure, which DFT may not use (10 atoms): 15 s on 4 vCPUs (AMD EPYC).", "r²SCAN single point, 10 runs: from 8 s (10 atoms, 192 k-points, light settings) to 28 s (20 atoms, 96 k-points, spin-polarised, light settings) on 4 vCPUs (AMD EPYC), summing to 3.0 min.", "r²SCAN single point (20 atoms, 96 k-points, spin-polarised, light settings): 25 s on 16 vCPUs (AMD EPYC).", "r²SCAN relaxation (10 atoms, 252 k-points, 6 steps): 17 s on 4 vCPUs (AMD EPYC).", "r²SCAN relaxation (10 atoms, 550 k-points, 3 steps): 12 s on 16 vCPUs (Intel Xeon).", "r²SCAN single point with band energies (10 atoms, 288 k-points, bands at 160 k-points): 10 s on 16 vCPUs (AMD EPYC).", "r²SCAN single point with density of states (10 atoms, 108 k-points, 864-point k-mesh for the density of states): 16 s on 4 vCPUs (AMD EPYC).", "r²SCAN+SOC single point with density of states (10 atoms, 108 k-points, 864-point k-mesh for the density of states): 21 s on 16 vCPUs (AMD EPYC).", "Together these used 33 vCPU-minutes."]}}